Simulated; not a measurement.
{"formula": "La6SbAs3Te2", "space_group": "C2/m", "property": "electric field gradients and quadrupole couplings", "method": {"name": "r²SCAN+rVV10", "program": "dft", "known_error": "In our tests on 74 crystals, 83 quadrupole couplings of various elements lay typically 10% from the measured ones, and within 25% four times in five, though small ones can be far off."}, "notes": ["The gradients are for atoms at rest. Vzz is the tensor's principal value of largest size. A coupling is the size of eQVzz/h, for the isotope's tabulated quadrupole moment Q (Stone, IAEA, INDC(NDS)-0833, 2021). A site's number counts its element's sites in the structure's order.", "Spin–orbit coupling is left out, which can move the gradients at and beside Sb and Te. In our tests it moved some heavy elements' by next to nothing, and Bi's in Bi₂Se₃ by over half."], "caution": "Some of these results are doubtful; see the notes after them.", "values": {"sites": {"La1": {"Vzz_1e21_V_per_m2": 0.6, "asymmetry": 0.52, "isotope": "139La", "quadrupole_coupling_size_MHz": 2.97, "highest_NQR_line_MHz": 0.618}, "La2": {"Vzz_1e21_V_per_m2": -3.65, "asymmetry": 0.09, "isotope": "139La", "quadrupole_coupling_size_MHz": 18.2, "highest_NQR_line_MHz": 3.89}, "La3": {"Vzz_1e21_V_per_m2": 3.79, "asymmetry": 0.07, "isotope": "139La", "quadrupole_coupling_size_MHz": 18.9, "highest_NQR_line_MHz": 4.04}, "Sb": {"Vzz_1e21_V_per_m2": 1.57, "asymmetry": 0.05, "isotope": "121Sb", "quadrupole_coupling_size_MHz": 20.6, "highest_NQR_line_MHz": 6.18}, "As1": {"Vzz_1e21_V_per_m2": -1.51, "asymmetry": 0.11, "Vzz_axis": "at 15° to its shortest bond (to La)", "isotope": "75As", "quadrupole_coupling_size_MHz": 11.3, "highest_NQR_line_MHz": 5.68}, "As2": {"Vzz_1e21_V_per_m2": -0.69, "asymmetry": 0.86, "Vzz_axis": "along b", "isotope": "75As", "quadrupole_coupling_size_MHz": 5.21, "highest_NQR_line_MHz": 2.91}, "Te": {"Vzz_1e21_V_per_m2": -1.27, "asymmetry": 0.67}}}, "structure": {"cell": {"a": 19.57, "b": 4.449, "c": 8.996, "beta": 104.19}, "sites": [["La", "4i", 0.1604, 0, 0.5976], ["La", "4i", 0.1699, 0, 0.0691], ["La", "4i", 0.4953, 0, 0.2572], ["Sb", "2a", 0, 0, 0], ["As", "2c", 0, 0, 0.5], ["As", "4i", 0.3325, 0, 0.167], ["Te", "4i", 0.3323, 0, 0.6646]], "relaxed_in": "r²SCAN+rVV10", "starting_structure": "a calculated one from the Alexandria database"}, "ground_state": {"method": "r²SCAN+rVV10", "program": "dft", "energy_above_hull_meV_per_atom": 4, "magnetic_order": "none"}, "notes_on_the_results": {"notes": ["By Löwdin's projections, As1's p orbital along the axis of Vzz holds 1.33 electrons, and the two across it 1.32 each on average; As2's p orbital along the axis of Vzz holds 1.32 electrons, and the two across it 1.32 each on average. These counts move charge from anions to cations, so they compare only between sites with like neighbours, and to about 0.03 electron. In our tests an imbalance of under 0.2 electron followed the gradient poorly.", "At La1, La2, La3, Sb and Te, a coarser mesh of k-points may change the gradient by up to a quarter, or by 0.04 × 10²¹ V/m² where it is small.", "Where the asymmetry is near 1, Vzz's sign and axis say little."]}, "run_times": {"this_property": ["r²SCAN+rVV10 single point with electric field gradients, 2 runs (12 atoms): 30 s (270 k-points) and 47 s (525 k-points) on 16 vCPUs.", "r²SCAN+rVV10 single point (12 atoms, 270 k-points): 44 s on 16 vCPUs (AMD EPYC).", "Together these used 32 vCPU-minutes."]}}